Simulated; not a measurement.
{"material": "amorphous SiO₂/largely crystalline HfO₂ with an oxide layer of 75% Ga and 25% Te", "family": "dipole layers between amorphous silica and largely crystalline hafnia", "design": {"dopant": "Te", "codopant": "Ga", "share": 75}, "added_cations_1e14_per_cm2": {"Ga": 5.44, "Te": 1.81}, "method": "Learned potentials made this structure. NEP89 quenched the two films, and PET-MAD relaxed them, and then, with every mass set to 25 u, melted the middle of the stack at 5000 K, held it at 3200 K for 4.5 ps, cooled it to 1400 K in 9 ps and then to 100 K, and relaxed it. r²SCAN at 500 eV (PAW, Γ point, dipole correction) then relaxed it for up to 12 steps, towards 0.12 eV/Å. Atoms tagged 0 stayed where the potentials put them, and those tagged 2 moved as one body. The undoped stacks' and crystalline oxides' values were calculated beforehand in the DFT code, with the same PAW files. A threshold shift is the vacuum step of a blank, which is the same stack with a layer of HfO₂, less this stack's.", "check_against_measurements": "This method missed its check: for six elements, differences between mean shifts were 0.32 V off, where 0.25 was allowed and predicting no change gives 0.44. That supports a large change's direction, and not its size. The other quantities are unchecked. No measured shift was compared for Ga. No measured shift was compared for Te.", "limits": "There is no silicon channel, gate metal or fixed charge, and the layer was put at the interface by hand. The potentials have no explicit long-range electrostatics. PET-MAD's energies favour large dipoles more than r²SCAN's do, so it probably exaggerates differences between layers. The slab's free faces can set its gap. The melt's height is fixed by an assumed volume for each oxide, which the added thickness mostly repeats.", "note": "This is one small glass. Its step scatters from glass to glass by 0.6 to 1.2 V, depending on the layer, so only the mean of many is a prediction. A state's shares are as the DFT code divides it among the atoms, and another division would give other shares.", "zero_of_the_shifts": "The blank only adds HfO₂ to HfO₂, which should shift nothing, yet its vacuum step lies 0.26 ± 0.05 V from that of the stack with no layer, for an unknown cause. So the zero of these shifts is unsure by about that much, and those from the blank were mostly more negative than the measured ones. This layer's mean shift is negative from the blank and positive from the stack with no layer, so the calculation doesn't show which way it moves a threshold.", "threshold_shift_of_all_cells_V": {"mean": -0.071, "standard_error": 0.067, "cells": 128, "mean_from_the_stack_with_no_layer": 0.193}, "r2SCAN": {"vacuum_step_hafnia_less_silica_eV": -1.292, "slab_gap_eV": 4.329, "highest_filled_state_shares": {"O": 0.95, "Si": 0.0, "Hf": 0.04, "Ga": 0.01, "Te": 0.0}, "lowest_empty_state_shares": {"O": 0.49, "Si": 0.01, "Hf": 0.17, "Ga": 0.18, "Te": 0.15}, "threshold_shift_V": -0.326, "largest_force_left_eV_per_angstrom": 0.071, "dopants": {"Ga": {"effective_coordination_number": 4.43, "oxygen_bond_angstrom": 1.897, "share_of_its_oxygens_on_Si": 0.27, "share_of_its_oxygens_on_Hf": 0.64}, "Te": {"effective_coordination_number": 3.04, "oxygen_bond_angstrom": 1.903, "share_of_its_oxygens_on_Si": 0.0, "share_of_its_oxygens_on_Hf": 0.67}}, "Si_O_Si_bridges": 43, "oxygens_on_one_Si": 10, "O_O_bonds": 0}, "structure_from_the_learned_potentials": {"cell_angstrom": [10.5, 10.5, 29.0], "elements": "O O O O O O Si Si O Si Si O Si Si O O O Si O O O O O Si O Si O O O O O O Si O O Si Si Si O Si O O O O Si O O O Si O O Si Si Si O Si O O O Si O Si O O O Si O O O Si O O O Hf O Hf O O Hf O O O O O Hf Hf O O O O O O Hf O Hf O O O O Hf O O O O O O Hf Hf Hf Hf O O Hf O O O Hf Hf O O O Hf O O O Hf Hf Hf O Hf O O O Hf Hf O O Hf O O O O O Hf O O Ga O Ga Ga Ga O O O O Te O O Ga Te O O Ga O O", "tags": "010010110101110000001111100001100101110110010101000011100010001111111111211221122212122212112112111122211112121122222122212122222121121112112111111111111111111111111", "positions_angstrom": [[6.141, 8.973, 7.53], [10.396, 3.354, 12.322], [9.391, 1.949, 9.29], [10.166, 5.298, 6.484], [0.896, 7.866, 10.188], [6.963, 2.756, 8.642], [8.335, 3.223, 9.459], [0.751, 8.23, 14.29], [1.742, 6.793, 5.712], [4.655, 8.586, 10.561], [8.683, 5.002, 7.09], [8.607, 0.297, 11.354], [8.793, 3.405, 12.575], [3.623, 9.514, 13.354], [5.403, 3.307, 6.685], [3.148, 7.397, 7.889], [1.824, 9.548, 8.213], [3.17, 6.574, 6.484], [3.683, 3.306, 8.662], [4.172, 9.455, 9.279], [3.752, 9.024, 11.829], [8.3, 2.008, 13.248], [8.853, 7.658, 10.88], [3.515, 3.386, 10.303], [4.318, 7.019, 10.359], [0.199, 6.823, 6.234], [8.494, 9.266, 6.806], [4.538, 7.1, 5.756], [6.724, 8.22, 5.235], [3.923, 1.995, 11.038], [1.778, 5.011, 13.178], [7.877, 6.436, 6.869], [0.592, 8.653, 8.8], [2.015, 3.845, 10.759], [10.077, 9.801, 9.283], [9.01, 0.402, 9.773], [10.382, 7.29, 11.32], [8.535, 4.998, 15.304], [7.638, 0.006, 9.044], [7.3, 7.465, 11.307], [6.271, 8.665, 10.83], [3.407, 5.007, 6.736], [8.854, 4.558, 8.663], [0.102, 5.692, 11.285], [5.357, 8.448, 6.173], [8.434, 4.535, 13.714], [4.016, 9.436, 6.515], [6.087, 1.012, 12.221], [8.147, 7.855, 6.024], [7.968, 3.675, 6.405], [6.979, 1.038, 6.697], [7.304, 10.127, 7.518], [4.623, 1.693, 12.481], [5.263, 5.734, 10.127], [7.706, 10.072, 13.837], [4.506, 4.257, 7.651], [0.11, 7.644, 7.636], [5.345, 5.358, 8.565], [7.213, 7.375, 12.896], [3.329, 9.028, 7.963], [9.567, 7.525, 5.256], [6.842, 2.643, 7.032], [8.114, 3.511, 11.065], [10.215, 8.966, 15.34], [3.124, 4.972, 15.589], [7.632, 0.663, 12.612], [4.581, 4.482, 10.867], [2.182, 9.038, 14.032], [6.75, 6.086, 10.645], [1.001, 4.469, 11.872], [0.177, 7.903, 12.807], [3.682, 0.628, 13.314], [10.497, 3.569, 23.764], [3.418, 9.039, 18.298], [9.669, 6.029, 17.862], [10.495, 10.26, 22.238], [5.245, 9.141, 21.951], [7.14, 5.32, 19.884], [5.343, 6.729, 19.643], [5.245, 6.419, 21.752], [5.246, 3.89, 21.942], [6.993, 3.57, 23.761], [10.399, 0.074, 20.027], [8.745, 9.145, 21.945], [5.164, 1.405, 19.647], [6.995, 5.008, 22.232], [10.498, 6.376, 23.703], [10.493, 1.126, 23.715], [6.74, 1.564, 15.704], [1.744, 9.14, 21.946], [8.726, 3.248, 18.268], [3.547, 5.3, 20.193], [1.744, 7.667, 23.335], [3.518, 0.01, 20.06], [0.045, 4.113, 18.248], [8.746, 3.895, 21.949], [5.222, 2.845, 17.953], [5.357, 8.247, 18.281], [1.958, 4.985, 18.229], [7.089, 9.324, 18.388], [5.253, 1.169, 21.754], [8.745, 6.422, 21.749], [3.492, 8.816, 23.765], [5.134, 0.185, 17.936], [3.453, 7.917, 16.546], [3.481, 7.74, 19.822], [6.841, 4.067, 18.239], [1.745, 2.421, 23.34], [8.96, 6.767, 19.663], [5.244, 7.669, 23.338], [10.492, 5.209, 20.072], [1.559, 7.964, 18.204], [10.497, 5.006, 22.232], [3.496, 6.373, 23.707], [1.75, 6.417, 21.749], [10.493, 8.817, 23.762], [3.495, 10.254, 22.237], [6.789, 8.101, 14.638], [6.994, 6.376, 23.706], [6.996, 8.818, 23.764], [8.746, 1.174, 21.754], [1.698, 1.369, 19.577], [1.747, 3.888, 21.945], [6.916, 0.036, 20.055], [3.496, 3.567, 23.762], [3.496, 5.006, 22.232], [8.744, 7.672, 23.334], [5.247, 2.422, 23.336], [3.498, 1.125, 23.706], [8.696, 1.613, 19.588], [1.741, 1.167, 21.757], [0.083, 7.782, 20.214], [9.967, 1.499, 15.687], [6.995, 10.26, 22.239], [8.285, 0.438, 15.758], [7.228, 7.818, 19.765], [6.878, 2.565, 19.803], [8.746, 2.422, 23.341], [7.303, 9.182, 16.292], [8.325, 0.53, 17.891], [7.0, 1.127, 23.714], [0.084, 2.592, 19.761], [3.362, 2.565, 19.571], [1.775, 6.529, 19.66], [4.871, 8.896, 14.211], [1.261, 2.466, 17.554], [0.273, 9.153, 18.884], [1.746, 10.438, 18.122], [3.496, 3.311, 14.736], [1.16, 4.935, 14.907], [3.636, 4.196, 18.652], [3.624, 1.931, 15.948], [10.073, 4.537, 15.822], [5.112, 5.337, 18.197], [5.636, 6.593, 15.375], [3.796, 6.846, 15.084], [9.168, 8.476, 18.078], [1.616, 2.968, 14.799], [5.225, 1.507, 16.614], [1.347, 1.419, 15.954], [7.425, 4.478, 16.339], [4.633, 3.035, 13.387], [9.776, 7.426, 16.505], [8.453, 6.684, 15.348], [0.92, 6.847, 15.215]]}, "structure_after_r2SCAN": {"cell_angstrom": [10.5, 10.5, 29.0], "elements": "O O O O O O Si Si O Si Si O Si Si O O O Si O O O O O Si O Si O O O O O O Si O O Si Si Si O Si O O O O Si O O O Si O O Si Si Si O Si O O O Si O Si O O O Si O O O Si O O O Hf O Hf O O Hf O O O O O Hf Hf O O O O O O Hf O Hf O O O O Hf O O O O O O Hf Hf Hf Hf O O Hf O O O Hf Hf O O O Hf O O O Hf Hf Hf O Hf O O O Hf Hf O O Hf O O O O O Hf O O Ga O Ga Ga Ga O O O O Te O O Ga Te O O Ga O O", "tags": "010010110101110000001111100001100101110110010101000011100010001111111111211221122212122212112112111122211112121122222122212122222121121112112111111111111111111111111", "positions_angstrom": [[6.141, 8.973, 7.53], [10.466, 3.297, 12.241], [9.391, 1.949, 9.29], [10.166, 5.298, 6.484], [0.973, 7.849, 10.147], [6.963, 2.756, 8.642], [8.341, 3.217, 9.443], [0.916, 8.207, 14.163], [1.742, 6.793, 5.712], [4.749, 8.572, 10.507], [8.683, 5.002, 7.09], [8.703, 0.262, 11.325], [8.868, 3.368, 12.506], [3.798, 9.517, 13.313], [5.403, 3.307, 6.685], [3.148, 7.397, 7.889], [1.824, 9.548, 8.213], [3.17, 6.574, 6.484], [3.683, 3.306, 8.662], [4.172, 9.455, 9.279], [3.92, 9.062, 11.79], [8.384, 1.981, 13.195], [8.942, 7.595, 10.749], [3.558, 3.349, 10.292], [4.365, 7.009, 10.367], [0.199, 6.823, 6.234], [8.494, 9.266, 6.806], [4.538, 7.1, 5.756], [6.724, 8.22, 5.235], [4.012, 1.96, 11.005], [1.878, 5.017, 13.017], [7.877, 6.436, 6.869], [0.592, 8.653, 8.8], [2.041, 3.755, 10.685], [10.077, 9.801, 9.283], [9.024, 0.403, 9.748], [10.452, 7.229, 11.241], [8.761, 4.968, 15.163], [7.638, 0.006, 9.044], [7.393, 7.421, 11.19], [6.374, 8.616, 10.694], [3.407, 5.007, 6.736], [8.854, 4.558, 8.663], [0.142, 5.631, 11.179], [5.357, 8.448, 6.173], [8.549, 4.539, 13.59], [4.016, 9.436, 6.515], [6.195, 0.93, 12.136], [8.147, 7.855, 6.024], [7.968, 3.675, 6.405], [6.979, 1.038, 6.697], [7.304, 10.127, 7.518], [4.768, 1.662, 12.417], [5.286, 5.711, 10.13], [7.863, 10.008, 13.745], [4.506, 4.257, 7.651], [0.11, 7.644, 7.636], [5.345, 5.358, 8.565], [7.368, 7.371, 12.777], [3.329, 9.028, 7.963], [9.567, 7.525, 5.256], [6.842, 2.643, 7.032], [8.13, 3.495, 11.039], [10.39, 8.956, 15.203], [3.334, 4.974, 15.404], [7.734, 0.629, 12.568], [4.589, 4.47, 10.87], [2.344, 9.01, 13.925], [6.791, 6.03, 10.607], [1.049, 4.421, 11.776], [0.281, 7.846, 12.716], [3.832, 0.633, 13.303], [10.853, 3.452, 23.561], [3.751, 8.943, 18.128], [9.985, 5.927, 17.685], [10.851, 10.143, 22.036], [5.601, 9.024, 21.749], [7.483, 5.222, 19.707], [5.684, 6.635, 19.45], [5.6, 6.302, 21.55], [5.602, 3.773, 21.74], [7.349, 3.453, 23.559], [10.749, -0.037, 19.837], [9.101, 9.028, 21.743], [5.499, 1.307, 19.463], [7.351, 4.891, 22.03], [10.854, 6.259, 23.501], [10.849, 1.009, 23.513], [7.088, 1.507, 15.616], [2.1, 9.023, 21.744], [9.06, 3.134, 18.086], [3.893, 5.183, 19.99], [2.1, 7.55, 23.133], [3.874, -0.106, 19.863], [0.359, 4.013, 18.069], [9.102, 3.778, 21.747], [5.541, 2.772, 17.807], [5.688, 8.162, 18.106], [2.291, 4.853, 18.038], [7.421, 9.226, 18.228], [5.609, 1.052, 21.552], [9.101, 6.305, 21.547], [3.848, 8.699, 23.563], [5.472, 0.108, 17.749], [3.761, 7.841, 16.363], [3.815, 7.624, 19.624], [7.178, 3.967, 18.098], [2.101, 2.304, 23.138], [9.303, 6.68, 19.489], [5.6, 7.552, 23.136], [10.832, 5.106, 19.874], [1.892, 7.848, 18.02], [10.853, 4.889, 22.03], [3.852, 6.256, 23.505], [2.106, 6.3, 21.547], [10.849, 8.7, 23.56], [3.851, 10.137, 22.035], [6.995, 8.052, 14.534], [7.35, 6.259, 23.504], [7.351, 8.701, 23.562], [9.102, 1.057, 21.552], [2.033, 1.267, 19.384], [2.103, 3.77, 21.743], [7.263, -0.059, 19.869], [3.852, 3.45, 23.56], [3.852, 4.889, 22.03], [9.1, 7.555, 23.132], [5.603, 2.305, 23.134], [3.854, 1.008, 23.504], [9.047, 1.51, 19.406], [2.097, 1.05, 21.555], [0.434, 7.68, 20.03], [10.278, 1.427, 15.448], [7.351, 10.143, 22.037], [8.611, 0.343, 15.618], [7.564, 7.717, 19.584], [7.222, 2.457, 19.624], [9.102, 2.305, 23.138], [7.597, 9.101, 16.159], [8.705, 0.419, 17.719], [7.356, 1.01, 23.512], [0.431, 2.491, 19.585], [3.684, 2.455, 19.383], [2.118, 6.413, 19.461], [5.055, 8.884, 14.147], [1.526, 2.347, 17.35], [0.621, 9.049, 18.689], [2.088, 10.331, 17.935], [3.767, 3.299, 14.647], [1.383, 4.904, 14.757], [3.985, 4.087, 18.45], [3.922, 1.936, 15.856], [10.301, 4.473, 15.615], [5.453, 5.26, 18.01], [5.844, 6.485, 15.124], [4.022, 6.802, 14.88], [9.493, 8.374, 17.92], [1.902, 2.932, 14.638], [5.535, 1.449, 16.449], [1.638, 1.357, 15.737], [7.687, 4.431, 16.211], [4.888, 3.012, 13.294], [10.036, 7.351, 16.352], [8.681, 6.647, 15.214], [1.114, 6.828, 15.09]]}, "run_times": ["melt and quench of 2 cells with the learned potential PET-MAD, 64 runs (165 atoms): 2,039 to 6,008 s each on 4 vCPUs (AMD EPYC, Intel Xeon).", "r²SCAN relaxation, 128 runs (165 atoms): 120 to 684 s each on 16 vCPUs (AMD EPYC, Intel Xeon).", "HSE06 single point, 4 runs (165 atoms): 611 to 783 s each on 16 vCPUs (AMD EPYC)."]}